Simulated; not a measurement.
{"formula": "ErVO4", "space_group": "I4_1/amd", "property": "relaxed structure and ground state", "method": {"name": "BEEF-vdW", "program": "VASP 6.6.1", "in_general": "The crystal is relaxed with density functional theory in VASP, a plane-wave PAW code, using BEEF-vdW, a nonlocal van der Waals functional that was trained on molecules, solids and surfaces, with spin. DFT starts from a learned potential's guess (PET-MAD or PET-OMat) where that lies near the starting structure, and from the starting structure too where the guess goes far. A few collinear magnetic orders are tried wherever a moment survives, and the relaxation keeps the starting symmetry unless such an order lowers it. All this is at 0 K, for perfectly ordered crystals, without zero-point energy, spin–orbit coupling or a Hubbard U. VASP gives the energies, forces and stresses, and our own optimiser moves the atoms and the cell, with the stress corrected for the finite cutoff.", "caveats": ["Holding 4f in the core can leave false steps in formation energy against La and Lu, which keep it in the valence. We haven't measured them in BEEF-vdW. A frozen 4f shell overstates the lanthanides' contraction. In our r²SCAN tests against measured cells, insulators' volumes were typically 2% too large with Pr or Nd and 1 to 2% too small with Dy to Tm, against 0.5% too large with Y, La or Lu.", "Our PAW files hold the 4f electrons of Er in the core, as those of a trivalent ion, so its 4f moments and levels are left out unless a method treats that shell by name."]}, "notes": ["Er is calculated as trivalent, with its 4f electrons held in the core, so their moment and levels are left out.", "Holding 4f in the core can leave false steps in formation energy against La and Lu, which keep it in the valence. We haven't measured them in BEEF-vdW. A frozen 4f shell overstates the lanthanides' contraction. In our r²SCAN tests against measured cells, insulators' volumes were typically 2% too large with Pr or Nd and 1 to 2% too small with Dy to Tm, against 0.5% too large with Y, La or Lu."], "structure": {"origin_choice": 2, "cell": {"a": 7.159, "c": 6.307}, "sites": [["Er", "4a", 0, 0.75, 0.125], ["V", "4b", 0, 0.25, 0.375], ["O", "16h", 0, 0.0652, 0.2005]], "relaxed_in": "BEEF-vdW", "starting_structure": "a measured one from the Crystallography Open Database", "before_relaxation": {"space_group": "I4_1/amd", "origin_choice": 2, "cell": {"a": 7.098, "c": 6.272}, "sites": [["Er", "4a", 0, 0.75, 0.125], ["V", "4b", 0, 0.25, 0.375], ["O", "16h", 0, 0.063, 0.2]]}}, "values": {"volume_Å3_per_atom": 13.47, "density_g_per_cm3": 5.8, "formation_energy_eV_per_atom": -3.068, "band_gap_eV": 2.9, "least_direct_gap_eV": 2.9, "magnetic_order_without_4f_moments": "none"}, "measured": ["Measured at an unlisted temperature: a = 7.098 Å and c = 6.272 Å (Baglio and Sovers, Journal of Solid State Chemistry 3, 458, 1971; COD 1527109). The relaxed volume is 2.3% larger. In the measured cell, the relaxed fractional coordinates put every atom within 0.02 Å of its measured place."], "notes_on_the_results": {"notes": ["Relaxed ErVO₄: space group I4_1/amd, 12 atoms in the primitive cell, 13.47 Å³ per atom, 5.80 g/cm³", "Neighbours: Er has 8 O (4 at 2.31 and 4 at 2.44 Å) [distorted ErO₈ triangular dodecahedron]. V has 4 O at 1.72 Å [VO₄ tetrahedron, angles 100 to 114°]. O has 1 V at 1.72 Å and 2 Er at 2.31 and 2.44 Å. The shortest Er–V distance is 3.15 Å, Er–Er 3.91 Å and V–V 3.91 Å.", "Formation energy: −3.068 eV per atom, from hcp Er (space group P6_3/mmc), bcc V (space group Im-3m) and O₂ molecules.", "Magnetism: no moments survive from a start with parallel spins. Er's 4f moment is left out, since its 4f electrons are held in the core.", "Band gap (BEEF-vdW): 2.90 eV, direct, at Γ."]}, "run_times": {"this_calculation": ["The learned potential PET-OMat, first guess at the structure, which DFT may not use (12 atoms): 9 s on 4 vCPUs (AMD EPYC).", "VASP, BEEF-vdW single point, 2 runs (12 atoms): 46 s (3×3×3 k-mesh, spin-polarised, light settings) and 46 s (5×5×5 k-mesh) on 16 vCPUs.", "The learned potential PET-OMat, finite-difference Hessian to precondition DFT's relaxation (12 atoms): 11 s on 4 vCPUs (AMD EPYC).", "VASP, BEEF-vdW relaxation (12 atoms, 3×3×3 k-mesh, 3 steps): 1.8 min on 16 vCPUs (AMD EPYC).", "VASP, BEEF-vdW single point with band energies (12 atoms, 4×4×4 k-mesh, bands at 79 k-points): 2.4 min on 16 vCPUs (AMD EPYC).", "Together these used 94 vCPU-minutes."]}}